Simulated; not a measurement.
{"formula": "ZnMoO4", "space_group": "P2/c", "property": "lattice thermal conductivity", "of": {"temperature_K": 300}, "method": {"name": "the phonons' Boltzmann equation with three-phonon, four-phonon and isotope scattering, and wave-like tunnelling between branches, on forces from r²SCAN", "program": "The DFT code, phono3py 4.13 and FourPhonon 1.3, with our own scripts for the force constants", "known_error": "In our test of r²SCAN near 300 K on 44 crystals that are bonded in three dimensions, it lay typically 13% above single crystals' measured values and 50% above polycrystals', and one in ten was off by a factor of 2."}, "notes": ["The crystal is taken as perfectly ordered, and any mixing of its elements on one kind of site, as in a solid solution, would usually lower the conductivity, and greatly if their masses differ widely.", "The conductivity is a mean over directions, for the perfect lattice as it is at 0 K, whether or not that survives to this temperature.", "The force constants were fitted to the forces in 118 randomly displaced supercells, with Born charges found by perturbation theory with r²SCAN.", "The strongest bonds set the cubic forces' share, which says little of a loosely held atom.", "The carriers' medians are weighted by the heat that each mode carries, and that of the free path needn't be the product of the other two. These medians follow whichever modes still carry the heat, so more scattering can raise them.", "The carriers' speed along a direction is only its part that way, and the figures that name no direction are of the mean.", "Branches are counted from the lowest at each wavevector.", "The phonons' mesh has 729 wavevectors, and a listed mode's share of the heat is that of all its equivalent wavevectors together. The modes nearest Γ also stand for the longer waves that the mesh misses, so their shares, and those of the lowest frequencies, depend on the mesh.", "Tunnelling between branches is in the conductivity, and is left out of the shares of the heat and of the medians.", "The grains' walls are taken to scatter every phonon. The values by axis within one grain have the bulk crystal's tunnelling.", "An element's sites are numbered in the order in which the structure lists them.", "Wavevectors q are in the reciprocal axes of the conventional cell.", "The remaining notes are on the crystal's structure and ground state.", "The gap in r²SCAN is typically 20 to 30% too narrow, by our tests."], "structure": {"cell": {"a": 4.677, "b": 5.742, "c": 4.869, "beta": 90.12}, "sites": [["Zn", "2e", 0, 0.1873, 0.25], ["Mo", "2f", 0.5, 0.6898, 0.25], ["O", "4g", 0.2444, 0.1233, 0.5942], ["O", "4g", 0.2825, 0.3945, 0.0598]], "relaxed_in": "r²SCAN", "starting_structure": "a calculated one from the Materials Project"}, "values": {"conductivity_W_per_m_K": 3.6, "conductivity_by_axis_W_per_m_K": {"a": 3.6, "b": 1.9, "c": 5.3}, "principal_conductivities_W_per_m_K": [1.9, 3.5, 5.4], "isotopically_pure_conductivity_W_per_m_K": 3.6, "conductivity_in_100_nm_grains_W_per_m_K": 3.1, "conductivity_by_axis_within_one_100_nm_grain_W_per_m_K": {"a": 3.1, "b": 1.6, "c": 4.6}, "frequency_below_which_heat_is_carried_in_100_nm_grains_cm-1": {"50%": 100, "90%": 374}, "percent_of_heat_by_the_lowest_three_branches_in_100_nm_grains": 55, "lattice_thermal_diffusivity_mm2_per_s": 1.3, "isochoric_heat_capacity_MJ_per_m3_K": 2.85, "heat_carriers": {"median_free_path_nm": 6.5, "median_speed_km_per_s": 2.8, "median_lifetime_ps": 2.3, "percent_of_heat_capacity_that_carries_half_the_heat": 2.4}, "heat_carriers_along_the_best_direction": {"median_speed_km_per_s": 2.4, "median_lifetime_ps": 2.3, "percent_of_heat_capacity_that_carries_half_the_heat": 1.7}, "heat_carriers_along_the_worst_direction": {"median_speed_km_per_s": 1.7, "median_lifetime_ps": 3.3, "percent_of_heat_capacity_that_carries_half_the_heat": 0.6}, "frequency_below_which_heat_is_carried_cm-1": {"50%": 83, "90%": 342}, "percent_of_heat_by_frequency_cm-1": {"0 to 100": 57, "100 to 200": 23, "200 to 300": 8, "300 to 400": 5, "400 to 500": 1, "500 to 600": 1, "600 to 700": 2, "over 700": 4}, "percent_of_heat_by_branch": {"1": 18, "2": 24, "3": 19, "4": 4, "5": 2, "6": 4, "7 to 36": 29}, "modes_that_carry_the_most_heat": [{"branch": 3, "at": "q = (0, 0, 1/9)", "equivalent_wavevectors": 2, "frequency_cm-1": 53, "speed_km_per_s": 6.8, "lifetime_ps": 14, "percent_of_heat": 3.6}, {"branch": 3, "at": "q = (1/9, 0, 0)", "equivalent_wavevectors": 2, "frequency_cm-1": 51, "speed_km_per_s": 6.3, "lifetime_ps": 14, "percent_of_heat": 3.2}, {"branch": 3, "at": "q = (0, 1/9, 0)", "equivalent_wavevectors": 2, "frequency_cm-1": 37, "speed_km_per_s": 5.6, "lifetime_ps": 12, "percent_of_heat": 1.6}, {"branch": 2, "at": "q = (0, 0, 1/9)", "equivalent_wavevectors": 2, "frequency_cm-1": 27, "speed_km_per_s": 3.5, "lifetime_ps": 22, "percent_of_heat": 1.5}, {"branch": 2, "at": "q = (0, 1/9, 1/9)", "equivalent_wavevectors": 4, "frequency_cm-1": 32, "speed_km_per_s": 3.2, "lifetime_ps": 15, "percent_of_heat": 1.3}, {"branch": 3, "at": "q = (0, 1/9, 1/9)", "equivalent_wavevectors": 4, "frequency_cm-1": 61, "speed_km_per_s": 6.0, "lifetime_ps": 3.8, "percent_of_heat": 1.1}, {"branch": 3, "at": "q = (1/9, 1/9, 0)", "equivalent_wavevectors": 4, "frequency_cm-1": 55, "speed_km_per_s": 5.4, "lifetime_ps": 4.4, "percent_of_heat": 1.1}, {"branch": 1, "at": "q = (1/9, 1/9, 0)", "equivalent_wavevectors": 4, "frequency_cm-1": 31, "speed_km_per_s": 3.3, "lifetime_ps": 11, "percent_of_heat": 1.1}], "heat_capacity_weighted_anharmonic_linewidth_percent_of_frequency": 3.1, "cubic_forces_at_classical_thermal_displacements_percent_of_harmonic": 15, "four_phonon_percent_of_heat_carrying_phonons_scattering": 11, "tunnelling_percent_of_conductivity": 12}, "ground_state": {"method": "r²SCAN", "program": "dft", "energy_above_hull_meV_per_atom": 0, "magnetic_order": "none"}, "notes_on_the_results": {"notes": ["The direction of the lowest principal value lies along b.", "The conductivity would be 12% higher without four-phonon scattering, and 2% lower in the relaxation-time approximation.", "Our own correction for the longest sound waves, which phono3py's mesh samples poorly, gives 9% of the conductivity.", "Tunnelling isn't calculated again for the mean values without four-phonon scattering, with one isotope of each element and in grains, but is held at 0.44 W/(m K).", "By the fitted force constants, the lowest optical mode at Γ is 97 cm⁻¹, moving the atoms mostly along a, with 56% of its kinetic energy on Mo, 32% on Zn and 11% on O; and the lowest mode of the waves that double the cell, at q = (0, 1/2, 0), is 36 cm⁻¹, moving the atoms mostly along a, with 56% of its kinetic energy on Mo, 29% on Zn and 15% on O (11% on O1). Under 40 cm⁻¹ the fit can be off by tens of cm⁻¹, and can hide a weak instability. But a separate calculation by frozen waves gave 19 cm⁻¹ for the lowest mode of the waves that double the cell. So at least one of the two calculations is off there, and the conductivity may be too.", "A separate calculation of its harmonic spectrum, by frozen waves, found no imaginary mode at its own wavevectors."]}, "run_times": {"this_property": ["Drawing of randomly displaced supercells: 2 s on 4 vCPUs (AMD EPYC).", "r²SCAN single point, 38 runs: from 8 s (60 atoms, 2×2×2 k-mesh) to 15 s (60 atoms, 12 k-points) on 16 vCPUs (AMD EPYC), summing to 7.0 min.", "r²SCAN single point, 84 runs: from 9 s (36 atoms, 2×2×2 k-mesh) to 26 s (60 atoms, 6 k-points) on 4 vCPUs (AMD EPYC), summing to 24 min.", "r²SCAN DFPT permittivity and Born charges with their ground state (12 atoms, 108 k-points, further k-points of its own for the field's response): 13 s on 16 vCPUs (AMD EPYC).", "phono3py and FourPhonon, phonon Boltzmann transport with three-phonon scattering and randomly sampled four-phonon processes, after a fit of force constants to given forces (12 atoms, 729 three-phonon q-points): 5.6 min on 16 vCPUs (Intel Xeon).", "Together these used 5.0 vCPU-hours."]}}